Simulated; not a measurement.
{"formula": "AmS2Cl2", "space_group": "C2/m", "property": "band gap", "method": {"name": "HSE06, without phonons or spin–orbit coupling", "program": "our DFT code", "known_error": "We have no test on such magnets, and in our tests on four magnetic dioxides of actinides HSE06 missed the measured gap by 0.3 eV on average."}, "notes": ["Whether the gap is direct is judged in the zone of the magnetic cell, which is twice as large as the crystal's primitive cell and folds its bands.", "With americium this gap may depend on the code: in our one test, of its diiodide, VASP's was 0.4 eV narrower than our DFT code's.", "HSE06 with spin–orbit coupling isn't set up here for magnets.", "Spin–orbit coupling, which is left out, splits a partly filled f shell, and may change this gap markedly.", "The remaining notes are on the crystal's structure and ground state.", "Nearly all the compounds of Am from which the hull is built are copies of like elements' compounds, so a missing competing phase is likelier than usual.", "A partly filled 5f shell has several states in r²SCAN, and a calculation can end in one that is up to 0.1 eV per atom above the lowest, with another gap and another ranking of the magnetic orders. In our tests against measurement, r²SCAN bound trivalent americium too weakly, by about 0.8 eV for each Am atom, and tetravalent by 0.4. So it can make americium divalent where it really isn't.", "The ground state's moments on americium are the spins alone, without the orbital moments that spin–orbit coupling brings. In trivalent americium, the usual kind, the orbital moment cancels the spin, so americium may really have no moment.", "r²SCAN puts the filled 5f levels of americium too high and the empty ones too low, so the real gap may be much wider than r²SCAN's, as it was by 1.5 to 2 eV in our tests of three dioxides.", "The ground state's two gaps alone don't show whether spin–orbit coupling has inverted the bands.", "r²SCAN+rVV10 can choose the wrong magnetic order, or give one to a crystal that really has none."], "structure": {"cell": {"a": 6.896, "b": 12.66, "c": 6.839, "beta": 116.78}, "sites": [["Am", "4g", 0, 0.1554, 0], ["S", "4i", 0.1694, 0, 0.3441], ["S", "4i", 0.3322, 0, 0.1656], ["Cl", "8j", 0.217, 0.1922, 0.7562]], "relaxed_in": "r²SCAN+rVV10", "starting_structure": "a guess, made by putting other elements into another crystal's structure, with its cell estimated from like compounds, by learned potentials and a fit to DFT's volumes"}, "values": {"band_gap_eV": 0.73, "gap_type": "indirect, but nearly direct", "least_direct_gap_eV": 0.74, "band_gap_with_spin_orbit_eV": null}, "ground_state": {"method": "r²SCAN+rVV10", "program": "our DFT code", "energy_above_hull_meV_per_atom": 124, "band_gap_eV": 0.33, "band_gap_with_spin_orbit_eV": 0.14, "magnetic_order": "antiferromagnetic"}, "run_times": {"this_property": ["Our DFT code, HSE06 single point with band energies (20 atoms, 18 k-points, bands at 8 k-points, spin-polarised): 12 min on 16 vCPUs (Intel Xeon).", "Our DFT code, HSE06 single point with band energies (20 atoms, 18 k-points, bands at 8 k-points, spin-polarised): 5.3 min on 32 vCPUs (AMD EPYC).", "Our DFT code, PBEsol+U single point, 2 runs (20 atoms, 9 k-points, spin-polarised): 20 to 34 s each on 4 vCPUs (Intel Xeon).", "Our DFT code, PBEsol+U search for the lowest filling of the orbitals (20 atoms, 9 k-points, spin-polarised, light settings): 2.1 min on 4 vCPUs (Intel Xeon).", "Together these used 6.2 vCPU-hours."]}}